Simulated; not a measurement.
{"formula": "BaSn2S4", "space_group": "Pnma", "property": "electric field gradients and quadrupole couplings", "method": {"name": "r²SCAN+rVV10", "program": "dft", "known_error": "In our tests on 74 crystals, 83 quadrupole couplings of various elements lay typically 10% from the measured ones, and within 25% four times in five, though small ones can be far off."}, "notes": ["The gradients are for atoms at rest. Vzz is the tensor's principal value of largest size. A coupling is the size of eQVzz/h, for the isotope's tabulated quadrupole moment Q (Stone, IAEA, INDC(NDS)-0833, 2021). A site's number counts its element's sites in the structure's order.", "Spin–orbit coupling is left out, which can move the gradients at and beside Sn. In our tests it moved some heavy elements' by next to nothing, and Bi's in Bi₂Se₃ by over half.", "The remaining notes are on the crystal's structure and ground state.", "The gap in r²SCAN+rVV10 is typically 20 to 30% too narrow, by our tests."], "caution": "Some of these results are doubtful; see the notes after them.", "structure": {"cell": {"a": 14.942, "b": 8.839, "c": 6.649}, "sites": [["Ba", "4c", 0.2287, 0.25, 0.4689], ["Sn", "4a", 0, 0, 0], ["Sn", "4c", 0.419, 0.25, 0.9047], ["S", "4c", 0.0642, 0.25, 0.7548], ["S", "4c", 0.4219, 0.25, 0.2621], ["S", "8d", 0.1563, 0.5375, 0.2546]], "relaxed_in": "r²SCAN+rVV10", "starting_structure": "a calculated one from the Alexandria database"}, "values": {"sites": {"Ba": {"Vzz_1e21_V_per_m2": 6.5, "asymmetry": 0.0, "isotope": "137Ba", "quadrupole_coupling_size_MHz": 37.1, "highest_NQR_line_MHz": 18.6}, "Sn1": {"Vzz_1e21_V_per_m2": 4.86, "asymmetry": 0.85}, "Sn2": {"Vzz_1e21_V_per_m2": -4.04, "asymmetry": 0.26}, "S1": {"Vzz_1e21_V_per_m2": 10.4, "asymmetry": 0.21, "Vzz_axis": "towards a neighbouring Sn", "isotope": "33S", "quadrupole_coupling_size_MHz": 17.5, "highest_NQR_line_MHz": 8.82}, "S2": {"Vzz_1e21_V_per_m2": 14.0, "asymmetry": 0.3, "Vzz_axis": "towards a neighbouring Sn", "isotope": "33S", "quadrupole_coupling_size_MHz": 23.5, "highest_NQR_line_MHz": 11.9}, "S3": {"Vzz_1e21_V_per_m2": 11.7, "asymmetry": 0.55, "Vzz_axis": "towards a neighbouring Sn", "isotope": "33S", "quadrupole_coupling_size_MHz": 19.6, "highest_NQR_line_MHz": 10.3}}}, "ground_state": {"method": "r²SCAN+rVV10", "program": "dft", "energy_above_hull_meV_per_atom": 102, "magnetic_order": "none"}, "notes_on_the_results": {"notes": ["By Löwdin's projections, S1's p orbital along the axis of Vzz holds 1.40 electrons, and the two across it 1.65 each on average; S2's p orbital along the axis of Vzz holds 1.32 electrons, and the two across it 1.69 each on average; S3's p orbital along the axis of Vzz holds 1.38 electrons, and the two across it 1.68 each on average. These counts move charge from anions to cations, so they compare only between sites with like neighbours, and to about 0.03 electron. In our tests such counts followed large changes of a gradient, but not always those of about 10%.", "Where the asymmetry is near 1, Vzz's sign and axis say little."]}, "run_times": {"this_property": ["r²SCAN+rVV10 single point with electric field gradients (28 atoms, 48 k-points): 23 s on 16 vCPUs (AMD EPYC).", "r²SCAN+rVV10 single point (28 atoms, 48 k-points): 31 s on 16 vCPUs (AMD EPYC).", "Together these used 14 vCPU-minutes."]}}